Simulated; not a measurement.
{"formula": "Ca4MgCu", "space_group": "F-43m", "property": "a calculation that gave no result", "of": {"calculation": "the Boltzmann equation for a metal", "settings": {"spin-orbit": false, "functional": "r2SCAN"}}, "method": {"name": "An attempt at harmonic phonons and their coupling to the electrons by linear response in r²SCAN, without spin–orbit coupling, and then at the Boltzmann equation", "program": "dft"}, "structure": {"cell": {"a": 14.568}, "sites": [["Ca", "16e", 0.0965, 0.0965, 0.0965], ["Ca", "24f", 0.3097, 0, 0], ["Ca", "24g", 0.5572, 0.25, 0.25], ["Mg", "16e", 0.3274, 0.3274, 0.3274], ["Cu", "16e", 0.8906, 0.8906, 0.8906]], "relaxed_in": "r²SCAN", "starting_structure": "a calculated one from the Alexandria database"}, "ground_state": {"method": "r²SCAN", "program": "dft", "energy_above_hull_meV_per_atom": 14, "magnetic_order": "none"}, "notes_on_the_results": {"notes": ["It was stopped before it finished."]}, "run_times": {"this_calculation": ["r²SCAN single point (24 atoms, 16 k-points): 23 s on 4 vCPUs (Intel Xeon).", "r²SCAN single point (24 atoms, 5×5×5 k-mesh): 23 s on 16 vCPUs (Intel Xeon).", "r²SCAN relaxation (24 atoms, 4×4×4 k-mesh, 3 steps): 25 s on 16 vCPUs (Intel Xeon).", "r²SCAN DFPT electron–phonon coupling with its ground state, Boltzmann resistivity and Eliashberg equations, unfinished (24 atoms, 32 k-points, 4-point q-mesh): 20 h on 60 vCPUs (Intel Xeon).", "Together these used 1200 vCPU-hours."]}}